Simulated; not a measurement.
{"formula": "Cu3VTe4", "space_group": "P-43m", "property": "lattice thermal conductivity", "of": {"temperature_K": 300}, "method": {"name": "the phonons' Boltzmann equation with three-phonon, four-phonon and isotope scattering, and wave-like tunnelling between branches, on forces from r²SCAN+rVV10", "program": "The DFT code, phono3py 4.13 and FourPhonon 1.3, with our own scripts for the force constants", "known_error": "In our test of r²SCAN near 300 K on 44 crystals that are bonded in three dimensions, it lay typically 13% above single crystals' measured values and 50% above polycrystals', and one in ten was off by a factor of 2."}, "notes": ["The crystal is taken as perfectly ordered, and any mixing of its elements on one kind of site, as in a solid solution, would usually lower the conductivity, and greatly if their masses differ widely.", "The conductivity is a mean over directions, for the perfect lattice as it is at 0 K, whether or not that survives to this temperature.", "The force constants were fitted to the forces in 78 randomly displaced supercells, with Born charges found by perturbation theory with r²SCAN.", "The strongest bonds set the cubic forces' share, which says little of a loosely held atom.", "The carriers' medians are weighted by the heat that each mode carries, and that of the free path needn't be the product of the other two. These medians follow whichever modes still carry the heat, so more scattering can raise them.", "Branches are counted from the lowest at each wavevector.", "The phonons' mesh has 1,331 wavevectors, and a listed mode's share of the heat is that of all its equivalent wavevectors together. The modes nearest Γ also stand for the longer waves that the mesh misses, so their shares, and those of the lowest frequencies, depend on the mesh.", "Tunnelling between branches is in the conductivity, and is left out of the shares of the heat and of the medians.", "The grains' walls are taken to scatter every phonon.", "Wavevectors q are in the reciprocal axes of the conventional cell.", "The values leave out spin–orbit coupling.", "The remaining notes are on the crystal's structure and ground state.", "r²SCAN+rVV10 puts Cu's and Ag's filled d levels too high, so such a compound's gap is typically 0.6 to 1.1 eV too narrow, and can close."], "caution": "Some of these results are doubtful; see the notes after them.", "structure": {"cell": {"a": 5.846}, "sites": [["Cu", "3c", 0, 0.5, 0.5], ["V", "1b", 0.5, 0.5, 0.5], ["Te", "4e", 0.2467, 0.2467, 0.2467]], "relaxed_in": "r²SCAN+rVV10", "starting_structure": "a calculated one from the Materials Project"}, "values": {"conductivity_W_per_m_K": 6.8, "isotopically_pure_conductivity_W_per_m_K": 7.0, "conductivity_in_100_nm_grains_W_per_m_K": 3.2, "frequency_below_which_heat_is_carried_in_100_nm_grains_cm-1": {"50%": 43, "90%": 92}, "percent_of_heat_by_the_lowest_three_branches_in_100_nm_grains": 74, "lattice_thermal_diffusivity_mm2_per_s": 4.3, "isochoric_heat_capacity_MJ_per_m3_K": 1.57, "heat_carriers": {"median_free_path_nm": 110, "median_speed_km_per_s": 1.6, "median_lifetime_ps": 62, "percent_of_heat_capacity_that_carries_half_the_heat": 1.1}, "frequency_below_which_heat_is_carried_cm-1": {"50%": 34, "90%": 67}, "percent_of_heat_by_frequency_cm-1": {"0 to 10": 10, "10 to 20": 14, "20 to 30": 19, "30 to 40": 20, "40 to 50": 16, "50 to 60": 8, "60 to 70": 3, "70 to 80": 1, "80 to 90": 2, "90 to 100": 2, "over 100": 4}, "percent_of_heat_by_branch": {"1": 23, "2": 33, "3": 30, "4": 3, "5": 1, "6": 1, "7 to 24": 8}, "modes_that_carry_the_most_heat": [{"branch": 2, "at": "q = (1/11, 0, 0)", "equivalent_wavevectors": 6, "frequency_cm-1": 10, "speed_km_per_s": 1.9, "lifetime_ps": 590, "percent_of_heat": 5.2}, {"branch": 1, "at": "q = (1/11, 0, 0)", "equivalent_wavevectors": 6, "frequency_cm-1": 10, "speed_km_per_s": 1.9, "lifetime_ps": 590, "percent_of_heat": 5.2}, {"branch": 3, "at": "q = (1/11, 0, 0)", "equivalent_wavevectors": 6, "frequency_cm-1": 17, "speed_km_per_s": 3.1, "lifetime_ps": 190, "percent_of_heat": 4.7}, {"branch": 3, "at": "q = (1/11, 1/11, 0)", "equivalent_wavevectors": 12, "frequency_cm-1": 23, "speed_km_per_s": 3.0, "lifetime_ps": 110, "percent_of_heat": 4.3}, {"branch": 2, "at": "q = (1/11, 1/11, 0)", "equivalent_wavevectors": 12, "frequency_cm-1": 14, "speed_km_per_s": 1.9, "lifetime_ps": 250, "percent_of_heat": 4.1}, {"branch": 3, "at": "q = (2/11, 1/11, 0)", "equivalent_wavevectors": 24, "frequency_cm-1": 36, "speed_km_per_s": 2.7, "lifetime_ps": 65, "percent_of_heat": 3.3}, {"branch": 3, "at": "q = (2/11, 1/11, 1/11)", "equivalent_wavevectors": 24, "frequency_cm-1": 39, "speed_km_per_s": 2.7, "lifetime_ps": 52, "percent_of_heat": 2.5}, {"branch": 2, "at": "q = (2/11, 1/11, 0)", "equivalent_wavevectors": 24, "frequency_cm-1": 22, "speed_km_per_s": 1.8, "lifetime_ps": 96, "percent_of_heat": 2.2}], "heat_capacity_weighted_anharmonic_linewidth_percent_of_frequency": 0.76, "cubic_forces_at_classical_thermal_displacements_percent_of_harmonic": 20, "four_phonon_percent_of_heat_carrying_phonons_scattering": 12, "tunnelling_percent_of_conductivity": 1}, "ground_state": {"method": "r²SCAN+rVV10", "program": "dft", "energy_above_hull_meV_per_atom": 0, "magnetic_order": "none"}, "notes_on_the_results": {"notes": ["The conductivity would be 15% higher without four-phonon scattering, and 2% lower in the relaxation-time approximation.", "Our own correction for the longest sound waves, which phono3py's mesh samples poorly, gives 12% of the conductivity.", "By the fitted force constants, the lowest optical mode at Γ is 63 cm⁻¹, with 63% of its kinetic energy on Te and 37% on Cu; and the lowest mode of the waves that double the cell, at X, is 37 cm⁻¹, moving the atoms mostly across the wavevector, with 68% of its kinetic energy on Te and 27% on Cu. Under 40 cm⁻¹ the fit can be off by tens of cm⁻¹, and can hide a weak instability.", "A separate calculation of its harmonic spectrum, by frozen waves, found no imaginary mode at its own wavevectors."]}, "run_times": {"this_property": ["Drawing of randomly displaced supercells: 1 s on 4 vCPUs (AMD EPYC).", "r²SCAN+rVV10 single point, 56 runs: from 11 s (32 atoms, 2×2×2 k-mesh) to 40 s (40 atoms, 6 k-points) on 16 vCPUs, summing to 16 min.", "r²SCAN+rVV10 single point, 26 runs: from 19 s (24 atoms, 2×2×2 k-mesh) to 33 s (24 atoms, 12 k-points) on 4 vCPUs (AMD EPYC), summing to 12 min.", "r²SCAN DFPT permittivity and Born charges with their ground state (8 atoms, 108 k-points, further k-points of its own for the field's response): 46 s on 4 vCPUs (Intel Xeon 6975P-C).", "phono3py and FourPhonon, phonon Boltzmann transport with three-phonon scattering and randomly sampled four-phonon processes, after a fit of force constants to given forces (8 atoms, 1,331 three-phonon q-points): 63 s on 16 vCPUs (AMD EPYC).", "Together these used 5.3 vCPU-hours."]}}